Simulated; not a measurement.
{"formula": "Ta3ZnC2", "space_group": "P6_3/mmc", "property": "Bader charges", "method": {"name": "r²SCAN, with Bader's analysis of the density", "program": "our DFT code", "known_error": "In our tests on over 100 crystals, our DFT code's and VASP's mean charges of an element differed by 0.01 e in the median, and by about 0.3 e at most, in perchlorates, where our DFT code's match a calculation with all the electrons."}, "notes": ["Sites are numbered by element in the order of the structure's list, and are given only where an element's atoms differ by 0.05 e or more.", "A Bader charge is not an oxidation state: in a salt it's usually smaller, and in an alloy it also counts how the atoms share the space.", "Our own script averages the atoms' charges, and gives any maximum of the density on a bond between two like atoms of a non-metal or metalloid to those atoms.", "Electrons between the atoms, as in an electride, count as an atom's unless the density has a maximum there.", "The values leave out spin–orbit coupling."], "structure": {"cell": {"a": 3.138, "c": 18.611}, "sites": [["Ta", "2a", 0, 0, 0], ["Ta", "4f", "1/3", "2/3", 0.1334], ["Zn", "2b", 0, 0, 0.25], ["C", "4f", "1/3", "2/3", 0.5712]], "relaxed_in": "r²SCAN", "starting_structure": "a calculated one from the Open Quantum Materials Database"}, "values": {"mean_charges_e": {"Ta": 1.53, "Zn": -0.58, "C": -2.0}, "charges_of_unlike_sites_e": {"Ta1": 1.88, "Ta2": 1.35}, "mean_basin_volumes_Å3": {"Ta": 13.1, "Zn": 17.7, "C": 11.2}}, "ground_state": {"method": "r²SCAN", "program": "our DFT code", "energy_above_hull_meV_per_atom": 68, "magnetic_order": "none"}, "run_times": {"this_property": ["Our DFT code, r²SCAN single point with Bader charges (12 atoms, 768 k-points): 37 s on 4 vCPUs (AMD EPYC)."]}}